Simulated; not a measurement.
{"formula": "Ag3AsS4", "space_group": "Pmn2_1", "property": "second-order optical susceptibility", "method": {"name": "r²SCAN perturbation theory to third order, for the electrons at low frequency with the ions held", "program": "The DFT code, with our own scripts for the figures over directions", "known_error": "In our tests on CdTe, ZnGeP₂, GaAs and ZnO, whose gaps in r²SCAN are under 1.5 eV, the largest entries were 1.2, 1.2, 1.35 and 3.2 times those measured with infrared light (ZnO's by Zu et al., arXiv:2304.14532), and a smaller entry was far rougher."}, "notes": ["The response has local fields but no excitons, and keeps r²SCAN's own gap, which is about 0.9 eV on its k-mesh, though a mesh can miss the band edges.", "d is half of χ⁽²⁾, in Voigt's notation with x, y and z along a, b and c. Symmetry, and Kleinman's at low frequency, gives the entries that aren't listed, and all change sign in the inverted crystal.", "A powder's d is Kurtz and Perry's root mean square over orientations, which ignores phase matching. The largest d is a size, without its sign.", "Miller's ratio is the powder's d over the cube of the mean linear susceptibility.", "The remaining notes are on the crystal's structure and ground state.", "r²SCAN puts Cu's and Ag's filled d levels too high, so such a compound's gap is typically 0.6 to 1.1 eV too narrow, and can close."], "caution": "Some of these results are doubtful; see the notes after them.", "structure": {"cell": {"a": 7.818, "b": 6.987, "c": 6.613}, "sites": [["Ag", "2a", 0, 0.1499, 0], ["Ag", "4b", 0.2326, 0.3091, 0.4593], ["As", "2a", 0, 0.8141, 0.4786], ["S", "2a", 0, 0.1026, 0.6098], ["S", "2a", 0, 0.8133, 0.1478], ["S", "4b", 0.2293, 0.6589, 0.5833]], "relaxed_in": "r²SCAN", "starting_structure": "a measured one from the Crystallography Open Database"}, "values": {"powder_d_pm_per_V": 29.8, "largest_d_with_pump_and_harmonic_polarised_alike_pm_per_V": 60.6, "light_polarised_for_that_d": "along c", "d_pm_per_V": {"d33": -60.6, "d32": 33.4, "d31": 9.3}, "refractive_indices_for_light_polarised": {"along a": 2.714, "along b": 2.719, "along c": 2.756}, "miller_ratio_pm_per_V": 0.111}, "ground_state": {"method": "r²SCAN", "program": "dft", "energy_above_hull_meV_per_atom": 0, "magnetic_order": "none"}, "notes_on_the_results": {"notes": ["The k-points, the basis and the real-space grids leave an error of up to about 10% of the largest entry of χ⁽²⁾. That is the program's own bound, whose part from the k-points was 2 to 25 times the true error in our tests."]}, "run_times": {"this_property": ["r²SCAN DFPT Raman tensors and χ⁽²⁾ with their ground state (16 atoms, 48 k-points, 8×8×8 k-mesh for the field's response in a reduced basis): 85 min on 16 vCPUs (AMD EPYC)."]}}